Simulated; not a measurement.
{"formula": "RuP4", "space_group": "P-1", "property": "relaxed structure and ground state", "method": {"name": "LAK", "program": "VASP 6.6.1", "in_general": "The crystal is relaxed with density functional theory in VASP, a plane-wave PAW code, using LAK, a meta-GGA functional, with spin. DFT starts from a learned potential's guess (PET-MAD or PET-OMat) where that lies near the starting structure, and from the starting structure too where the guess goes far. A few collinear magnetic orders are tried wherever a moment survives, and the relaxation keeps the starting symmetry unless such an order lowers it. All this is at 0 K, for perfectly ordered crystals, without zero-point energy, spin–orbit coupling, a Hubbard U or long-range dispersion forces. VASP gives the energies, forces and stresses, and our own optimiser moves the atoms and the cell, with the stress corrected for the finite cutoff."}, "values": {"volume_Å3_per_atom": 16.07, "density_g_per_cm3": 4.65, "formation_energy_eV_per_atom": -0.479, "band_gap_eV": 1.6, "least_direct_gap_eV": 1.77, "magnetic_order": "none"}, "structure": {"cell": {"a": 4.777, "b": 7.247, "c": 7.614, "alpha": 111.14, "beta": 90.39, "gamma": 100.47}, "sites": [["Ru", "1a", 0, 0, 0], ["Ru", "2i", 0.0577, 0.6265, 0.3302], ["P", "2i", 0.1842, 0.1608, 0.7849], ["P", "2i", 0.2108, 0.7047, 0.8756], ["P", "2i", 0.2752, 0.4283, 0.4502], ["P", "2i", 0.3441, 0.9159, 0.5644], ["P", "2i", 0.3931, 0.172, 0.2348], ["P", "2i", 0.404, 0.632, 0.0961]], "relaxed_in": "LAK", "starting_structure": "a measured one from the Crystallography Open Database", "before_relaxation": {"space_group": "P-1", "cell": {"a": 4.713, "b": 7.145, "c": 7.519, "alpha": 111.08, "beta": 90.35, "gamma": 100.48}, "sites": [["Ru", "1a", 0, 0, 0], ["Ru", "2i", 0.0583, 0.6206, 0.3286], ["P", "2i", 0.178, 0.1622, 0.7852], ["P", "2i", 0.2048, 0.7039, 0.8751], ["P", "2i", 0.2729, 0.4271, 0.4511], ["P", "2i", 0.3405, 0.9144, 0.563], ["P", "2i", 0.3914, 0.1679, 0.2315], ["P", "2i", 0.4021, 0.6317, 0.099]]}}, "measured": ["Measured at an unlisted temperature: a = 4.713 Å, b = 7.145 Å, c = 7.519 Å, α = 111.08°, β = 90.35° and γ = 100.48° (Braun and Jeitschko, Zeitschrift für anorganische und allgemeine Chemie 445, 157, 1978; COD 1534314). The relaxed volume is 4.1% larger. In the measured cell, the relaxed fractional coordinates put every atom within 0.04 Å of its measured place."], "notes_on_the_results": {"notes": ["Relaxed RuP₄: space group P-1, 15 atoms in the primitive cell, 16.07 Å³ per atom, 4.65 g/cm³", "Neighbours: Ru1 and Ru2 have 6 P at 2.33 to 2.47 Å [RuP₆ octahedron, angles 79 to 99°]. P1, P2 and P3 have 2 P at 2.16 to 2.24 Å and 2 Ru at 2.33 to 2.47 Å. P4, P5 and P6 have 3 P at 2.16 to 2.30 Å and 1 Ru at 2.38 to 2.45 Å. The shortest Ru–Ru distance is 3.66 Å.", "Formation energy: −0.479 eV per atom, from hcp Ru (space group P6_3/mmc) and black P (space group Cmce; measured enthalpies usually start from red P or else from white P, which lies higher).", "Magnetism: no moments survive from a start with parallel spins.", "Band gap (LAK): 1.60 eV, indirect, from a point near k = (−0.24, 0.37, 0.23) to a point near k = (−0.19, 0.11, 0.32). At their nearest, the two edges' k-points lie 0.23 Å⁻¹ apart. The least direct gap is 1.77 eV, at a point near k = (−0.22, 0.28, 0.22). Here k is in the reciprocal axes of the conventional cell."]}, "run_times": {"this_calculation": ["VASP, LAK single point (15 atoms, 24 k-points, spin-polarised, light settings): 3.8 min on 4 vCPUs (AMD EPYC).", "VASP, LAK single point (15 atoms, 96 k-points): 2.5 min on 16 vCPUs (Intel Xeon).", "The learned potential PET-OMat, finite-difference Hessian to precondition DFT's relaxation, 2 runs (15 atoms): 12 to 17 s each on 4 vCPUs (AMD EPYC).", "VASP, LAK relaxation, 2 runs (15 atoms): 3.1 min (24 k-points, 4 steps) and 7.5 min (96 k-points, 3 steps) on 16 vCPUs (AMD EPYC).", "VASP, LAK single point with band energies (15 atoms, 45 k-points, bands at 308 k-points): 13 min on 16 vCPUs (AMD EPYC).", "Together these used 7.3 vCPU-hours."]}}